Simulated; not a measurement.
{"formula": "MoPd12Zn3", "space_group": "P4/mmm", "property": "optical response and colour of a metal", "method": {"name": "r²SCAN", "program": "dft", "known_error": "In our tests on 21 metals, its reflectance near 633 nm missed the measured one by 4 percentage points in the median, but by 19 to 28 in copper, TiN and AuAl₂, and in an earlier test by 38 in VN."}, "notes": ["The spectrum is that of independent particles, without local fields or spin–orbit coupling. The free electrons' damping isn't calculated, but taken as 0.1 eV. The transitions between bands are smeared by 0.1 eV, and their lifetimes, which would smooth peaks and dips, are left out.", "A reflectance is a flat surface's at normal incidence, and the colour is that of its mirror reflection in daylight. They and ε are means over polarisations. The film is free-standing and has that mean ε, and the sunlight is AM1.5G. The sphere is far smaller than the wavelength, and a value for a range is a mean over photon energy. The dip is the lowest clear local minimum from 390 to 750 nm, and its place is only rough.", "The lowest plasmon is taken as the first energy at which ε₁ rises through zero with an ε₂ under 2, or under 5 if that zero is sharp."], "structure": {"cell": {"a": 3.865, "c": 15.653}, "sites": [["Mo", "1a", 0, 0, 0], ["Pd", "1c", 0.5, 0.5, 0], ["Pd", "1d", 0.5, 0.5, 0.5], ["Pd", "2h", 0.5, 0.5, 0.2485], ["Pd", "4i", 0, 0.5, 0.1224], ["Pd", "4i", 0, 0.5, 0.3753], ["Zn", "1b", 0, 0, 0.5], ["Zn", "2g", 0, 0, 0.2544]], "relaxed_in": "r²SCAN", "starting_structure": "a calculated one from the Alexandria database"}, "values": {"unscreened_plasma_energy_of_free_electrons_eV": 3.43, "least_unscreened_plasma_energy_over_polarisations_eV": 2.13, "polarisation_of_plasmon_and_onset": "across c", "lowest_plasmon_eV": null, "interband_onset_eV": null, "reflectance_percent": {"450 nm": 62, "550 nm": 59, "633 nm": 67, "650 nm": 68}, "permittivity_at_633_nm": {"ε1": -11, "ε2": 21}, "dip_in_reflectance": {"wavelength_nm": 560, "reflectance_percent": 59}, "interband_ε2": {"0.5 eV": 110, "0.75 eV": 90, "1 eV": 53, "1.25 eV": 41, "1.5 eV": 44, "2 eV": 20, "3 eV": 15, "5 eV": 5.6}, "plasmonic_quality_−ε1/ε2_at_633_nm": 0.54, "colour_CIELAB": {"L*": 82, "a*": 3, "b*": -1, "C*": 3}, "sunlight_absorbed_by_an_opaque_piece_percent": 32, "daylight_through_a_10_nm_film_percent": 20, "width_of_hyperbolic_range_eV": 0.0, "absorption_of_a_small_sphere_in_water_um2_per_um3": {"400 to 700 nm": 13, "700 to 1350 nm": 3.2}, "mean_interband_ε2_from_800_to_2500_nm": 65}, "ground_state": {"method": "r²SCAN", "program": "dft", "energy_above_hull_meV_per_atom": 43, "magnetic_order": "none"}, "notes_on_the_results": {"notes": ["The free electrons' plasma energy is 3.43 eV (3.9 across c and 2.1 along c). The plasmon is given for light polarised across c, where the crystal conducts best. That polarisation's ε₁ first rises through zero at 8.03 eV, but with an ε₂ of 2.5 that is too damped to count as a plasmon. With such a loss a zero counts only if its width is under a fifth of its energy, and this one's width is 7.33 eV. That polarisation has no plasmon up to 24 eV.", "For light polarised across c, the ε₂ of the transitions between bands is already over 1 at 0.3 eV, the lowest energy that is looked at, so no onset is given.", "At 633 nm, depending on the polarisation, it reflects 67% across c and 65% along c, a contrast of 3 points by the unrounded values.", "The absorption of a small sphere of it in water has no strong, clear peak between 0.5 and 5 eV, but rises to 94 μm² per μm³ by 5 eV. The sphere's plasmon needs ε₁ near −3.5 and a small ε₂.", "From 0.3 eV, the lowest energy that is looked at, to 0.72 eV, ε₁ is negative for one polarisation and positive for another, and that is the widest of several such stretches. But to count as hyperbolic it has to be larger in size than ε₂ in both, and no such range is 0.05 eV wide. Within that stretch it comes nearest at 0.40 eV, where ε is −28 + 121i across c and 28 + 116i along c."]}, "run_times": {"this_property": ["r²SCAN single point with independent-particle optics (16 atoms, 256 k-points, 128-point k-mesh for the optics, 272 bands, k·p interpolation between the k-points): 6.7 min on 4 vCPUs (Intel Xeon)."]}}